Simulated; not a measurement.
{"formula": "BiSF", "space_group": "P6_3/mmc", "property": "refractive index and optical absorption", "method": {"name": "r²SCAN by independent particles, moved to HSE06's gap, without excitons, local fields, phonons or spin–orbit coupling", "program": "dft", "known_error": "In our tests on 54 crystals with direct gaps over 1.2 eV, it missed the refractive index measured below the gap by 3% on average, while Abbe numbers were about a quarter too high, and absorption near the edge was often only half the measured."}, "notes": ["If p, d or f levels of Bi form a band edge, spin–orbit coupling mixes them, which can brighten a weak or forbidden transition, though not one that parity forbids, and can shrink the spread between polarisations.", "The onsets share the error of HSE06's gap. In our tests on 56 compounds of Tl, Pb or Bi, HSE06 without spin–orbit coupling missed the measured gap by 0.5 eV on average, and was usually too wide.", "The remaining notes are on the crystal's structure and ground state.", "Without spin–orbit coupling, the gap in r²SCAN of a compound of Pb, Bi or Po can be far wider than the real one, as it is in PbTe and Bi₂Te₃.", "With spin–orbit coupling a gap in r²SCAN is usually too narrow, so it needn't be nearer the real one than the gap without."], "caution": "Some of these results are doubtful; see the notes after them.", "values": {"refractive_index_at_long_wavelengths": 2.84, "electronic_permittivity": 8.05, "refractive_index_at_589_nm": 3.2, "refractive_index_at_589_nm_by_polarisation": {"across c": 3.0, "along c": 3.58}, "birefringence_at_long_wavelengths": 0.408, "birefringence_at_589_nm": 0.583, "abbe_number": null, "onset_of_direct_absorption_at_1_per_μm_eV": 2.86, "onset_above_band_gap_eV": 0.95, "onset_of_direct_absorption_at_10_per_μm_eV": 3.03, "direct_absorption_at_589_nm_per_μm": 0, "efficiency_of_an_ideal_solar_cell_0.5_μm_thick_by_direct_absorption_percent": 4.9}, "structure": {"cell": {"a": 4.189, "c": 17.133}, "sites": [["Bi", "2a", 0, 0, 0], ["Bi", "2c", "1/3", "2/3", 0.25], ["S", "4f", "1/3", "2/3", 0.0865], ["F", "2b", 0, 0, 0.25], ["F", "2d", "1/3", "2/3", 0.75]], "relaxed_in": "r²SCAN", "starting_structure": "a calculated one, made by putting other elements into a structure from the Materials Project or the Crystallography Open Database and relaxing it with the learned potential PET-OMat"}, "ground_state": {"method": "r²SCAN", "program": "dft", "energy_above_hull_meV_per_atom": 37, "magnetic_order": "none"}, "notes_on_the_results": {"notes": ["Every transition is moved up by 0.36 eV, which makes the least direct gap 2.46 eV, as in HSE06. The band gap in HSE06 is 1.92 eV, and without phonons nothing is absorbed between the two.", "The transition across r²SCAN's least direct gap, at Γ, is forbidden or nearly so: its Kane energy 2|p|²/m is under 0.01 eV. The first transition at that point whose mean Kane energy is 1 eV or more lies 0.61 eV higher.", "Direct absorption that is under 1 per μm, but can still matter in a thick piece, begins at the least direct gap of 2.46 eV.", "Some polarisation reaches 1 per μm at 2.80 eV, and at 2.89 eV all of them do, a spread of 0.09 eV. By axis, it is first reached at 2.89 eV across c and 2.80 eV along c.", "Up to 9 eV, the mean ε₂, smoothed by 0.1 eV, has peaks of 19 at 3.8 eV and 5.6 at 6.8 eV.", "The mean index rises by 0.3993 from 656 to 486 nm, for an Abbe number of 5.5, which doesn't count, since the crystal absorbs at or near those wavelengths.", "Sunlight (AM1.5G) offers 16.5 mA/cm² above the band gap of 1.92 eV, of which a film 500 nm thick on a mirror, with no reflection at its front, absorbs 3.3 by direct transitions. With only the radiative loss of a perfect absorber with that gap, a film's efficiency would be 4.9%. With so indirect a gap a real film also absorbs with a phonon's help, as silicon does, and could be far more efficient.", "Spin–orbit coupling, which is left out, narrows the least direct gap by 0.57 eV, and may move the onsets by as much. The absorption at 589 nm could then be much stronger. A solar cell's efficiency could be far from this one."]}, "run_times": {"this_property": ["HSE06 single point with band energies (12 atoms, 72 k-points, bands at 2 k-points): 31 s on 16 vCPUs (AMD EPYC).", "r²SCAN single point with independent-particle optics (12 atoms, 98 k-points, 106 bands, k·p interpolation between the k-points): 42 s on 4 vCPUs (AMD EPYC).", "r²SCAN single point with independent-particle optics (12 atoms, 98 k-points, 1 k-point for the optics, 21 empty bands): 12 s on 4 vCPUs (AMD EPYC).", "Together these used 12 vCPU-minutes."]}}